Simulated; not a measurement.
{"film": "amorphous ZrSiO₄", "guest": "Ti", "charge": "+2", "method": "Plane-wave PAW DFT in our DFT code, at Γ, in fixed periodic cells with one added atom of the guest. Many starts were proposed by a learned potential, and r²SCAN found every structure here, with a cutoff of 330 eV, coarse grids and a held total spin. Energies are single points at those structures, with a free spin and the program's search for lower electronic states, in r²SCAN, r²SCAN+rVV10 and PBEsol at 570 eV, and in HSE06 and DD-PBE0 at 510 eV. (The cutoffs are smooth, and the program's warnings quote their upper ends, 10% higher.) Another method may prefer another site, spin or path than r²SCAN's. DD-PBE0 is PBE0 with 1/ε∞ of exact exchange, here 0.3. A full shell with a wide gap was tested for a magnetic state only in r²SCAN. There is no spin–orbit coupling, and no thermal or zero-point term. A cell's highest filled and lowest empty Kohn–Sham levels are given where they lie at the guest, shifted for its images, which can put them outside the gap.", "cells": "The film is modelled by 6 periodic cells, with no surface, which were chosen from 8 for a low energy, a wide gap and few dangling bonds. First the learned potential PET-MAD-S 1.6 quenched them from the melt at a median rate of about 70 K/ps, with springs to keep hot anions from pairing. r²SCAN, in an earlier build of our DFT code, then aged each by keeping whichever of over 100 local disturbances lowered it, and r²SCAN+rVV10 relaxed it to zero stress. This record uses 2 of them.", "check_against_measurements": "This film and charge haven't been checked. In the method's main check, which it missed, singly charged ions' barriers in SiO₂ and As₂Se₃ were about a quarter too low. Six looser comparisons were from 56% too low to 31% too high, and four disputed or doubtful measurements were missed by factors of 2 to 9.", "known_errors": "Cells' barriers scatter by a median 21% of their mean. A missed chain leaves a barrier too high, and a missed site too low. Searched twice as hard from another seed, 11 barriers under 2.8 eV moved by a mean of 7% (37% at worst). Higher ones are usually too high: 11 moved by a mean of 12% (39% at worst), mostly downwards. The RPA, at r²SCAN's structures, differed from 113 full shells' barriers by a mean of 4%, and VASP's r²SCAN from 14 barriers by 1%. In cells four times as large, 9 barriers at charge +1 moved by a mean of 1.4%, and 3 other saddles weren't found again. Real films have rarer and deeper traps, and other defects, than a few small cells do.", "film_alone": {"atoms_in_a_cell": {"O": 72, "Si": 18, "Zr": 18}, "density_g_per_cm3": 3.84, "r²SCAN_permittivity_at_Γ_as_a_median_of_three_cells": {"static": 10.43, "optical": 3.29}, "gap_at_Γ_eV": {"r²SCAN": 4.34, "r²SCAN+rVV10": 4.32, "PBEsol": 3.81, "HSE06": 5.51, "DD-PBE0": 6.78}}, "definitions": "A cell's barrier is the highest top on the lowest chain of hops found that takes the guest from its lowest site to a site at least 10 Å away, and counts from the lowest site. The search, in r²SCAN, pulled the guest from the low sites in many directions, ran elastic bands between some of them, converged the saddles that mattered, and relaxed to both sides of each. The other methods were run only at the first site and r²SCAN's one or two highest tops, so they can miss their own highest. It's that atom's own barrier, with no field and no other defect. The charge is the whole cell's, and the barrier has no correction for its images. The film's strain energy is that of its atoms as they stand, with the guest taken away, over the untouched film. Its lasting change compares the last site with the first, each emptied and relaxed. Two of the film's atoms count as bonded up to 0.33 Å over their covalent radii's sum, unless both are Si, Ge, B or P and they share two or more N, O or C neighbours. A bond is listed as broken or made only if their distance also changes by over 0.5 Å, and a metal's contacts with metals, Si or Ge aren't listed.", "this_charge's_mean_energy_over_the_stablest_at_mid-gap_eV": {"r²SCAN": 1.98, "HSE06": 2.31}, "methods_spread_percent_of_r²SCAN's": 8, "methods_agree_on_the_cells'_order": true, "rates": {"about": "log₁₀ of the rate a second of such a move, from each method's mean barrier, with an assumed prefactor of 10¹³ a second, no field, and the film and the charge unchanged. An error of 0.2 eV is 1.5 powers of ten at 400 °C.", "100 °C": {"r²SCAN": -14.6, "r²SCAN+rVV10": -14.7, "PBEsol": -12.5, "HSE06": -12.7, "DD-PBE0": -12.5, "r²SCAN's_slowest_and_fastest_cells": [-14.5, -14.5]}, "400 °C": {"r²SCAN": -2.3, "r²SCAN+rVV10": -2.3, "PBEsol": -1.2, "HSE06": -1.2, "DD-PBE0": -1.2, "r²SCAN's_slowest_and_fastest_cells": [-2.2, -2.2]}}, "by_cell": {"cell 2": {"search": "176 pulls and 7 bands met 80 sites and 17 converged saddles, in 6,133 force calls, of which the last 4,071 gained little or nothing.", "r²SCAN": {"first_site": {"film's_bonds_changed": "none", "neighbours_Å": "O 2.24, O 2.26, O 2.36, O 2.38, O 2.42, O 2.45, O 2.65", "guest's_Bader_charge_e": 1.63, "cell's_moment_μB": 2.0, "guest's_Hirshfeld_moment_μB": 1.72, "highest_filled_level": {"over_the_film's_valence_edge_eV": 2.34, "share_on_the_guest": 0.84}, "film's_strain_energy_eV": 2.04}, "highest_top": {"distance_from_the_lowest_site_Å": 8.2, "film's_bonds_changed_since_then": {"broken": {"Zr–O": 1}}, "neighbours_Å": "O 2.06, O 2.13, O 2.17, O 2.37, O 2.45, O 2.46", "guest's_Bader_charge_e": 1.59, "cell's_moment_μB": 2.0, "guest's_Hirshfeld_moment_μB": 1.64, "highest_filled_level": {"over_the_film's_valence_edge_eV": 2.1, "share_on_the_guest": 0.82}, "film's_strain_energy_eV": 2.69}, "hops": [{"top_eV": 1.11, "next_site_eV": 0.57, "neighbours_there_Å": "O 2.10, O 2.15, O 2.17, O 2.30, O 2.44", "guest_moves_Å": 4.6, "film's_largest_move_Å": 0.4, "lesser_sites_passed": 5}, {"top_eV": 1.96, "top_is": "the highest point of a pull or a band, as no saddle converged", "neighbours_at_the_top_Å": "O 2.13, O 2.15, O 2.25, O 2.25, O 2.67", "next_site_eV": 1.42, "guest_moves_Å": 2.1, "film's_largest_move_Å": 1.0}, {"top_eV": 1.68, "neighbours_at_the_top_Å": "O 1.97, O 2.11, O 2.15, O 2.24, O 2.29, O 2.68", "next_site_eV": 1.11, "guest_moves_Å": 1.8, "film's_largest_move_Å": 0.6}, {"top_eV": 1.55, "neighbours_at_the_top_Å": "O 2.06, O 2.12, O 2.13, O 2.17, O 2.18, O 2.79", "next_site_eV": 1.05, "neighbours_there_Å": "O 2.01, O 2.08, O 2.15, O 2.19, O 2.20, O 2.23", "guest_moves_Å": 1.0, "film's_largest_move_Å": 1.2, "lesser_sites_passed": 1}, {"top_eV": 1.66, "neighbours_at_the_top_Å": "O 2.00, O 2.07, O 2.10, O 2.13, O 2.82", "next_site_eV": 0.47, "guest_moves_Å": 2.1, "film's_largest_move_Å": 0.7, "lesser_sites_passed": 1}, {"top_eV": 2.03, "neighbours_at_the_top_Å": "O 2.06, O 2.13, O 2.17, O 2.37, O 2.45, O 2.46", "next_site_eV": 0.06, "neighbours_there_Å": "O 2.08, O 2.21, O 2.23, O 2.36, O 2.53, O 2.78", "guest_moves_Å": 5.5, "film's_largest_move_Å": 1.3, "lesser_sites_passed": 5}], "film's_bonds_changed_at_the_end": {"broken": {"Zr–O": 1}, "made": {"Zr–O": 1}}, "lasting_change_in_the_film_eV": 0.0}}}, "run_times": ["further relaxations at one charge, in r²SCAN at the searches' cutoff, in our DFT code, 2 runs (109 atoms): 146 to 165 s each on one H100.", "a stretch of the search for hops, in r²SCAN at the searches' cutoff, in our DFT code, 7 runs (109 atoms): 953 to 4,243 s each on one H100.", "searches for saddles and their ends with a learned potential, and not DFT, 4 runs (109 atoms): 175 to 491 s each on one shared H100.", "saddles from proposed paths, in r²SCAN at the searches' cutoff, in our DFT code, 2 runs (109 atoms): 192 to 736 s each on one H100.", "bands that could complete a lower chain, in r²SCAN at the searches' cutoff, in our DFT code, 3 runs (109 atoms): 41 to 181 s each on one H100.", "single points in r²SCAN, with the search for lower states, in our DFT code, 8 runs (108 to 109 atoms): 65 to 1,028 s each on 8 vCPUs (AMD EPYC 9755).", "single points in r²SCAN, then r²SCAN+rVV10, then PBEsol, with the search for lower states, in our DFT code, 6 runs (109 atoms): 217 to 417 s each on 8 vCPUs (AMD EPYC 9755).", "single points in HSE06, then DD-PBE0, with the search for lower states, in our DFT code, 6 runs (109 atoms): 34 to 67 s each on one H100.", "relaxations of the film with the guest taken out, in r²SCAN at the searches' cutoff, in our DFT code, 3 runs (108 atoms): 236 to 280 s each on 4 vCPUs (AMD EPYC 9755)."]}